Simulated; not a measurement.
{"formula": "BaCaBiI", "space_group": "R-3m", "property": "refractive index and optical absorption", "method": {"name": "r²SCAN+rVV10 by independent particles, moved to HSE06's gap, without excitons, local fields, phonons or spin–orbit coupling", "program": "dft", "known_error": "In our tests on 54 crystals with direct gaps over 1.2 eV, it missed the refractive index measured below the gap by 3% on average, while Abbe numbers were about a quarter too high, and absorption near the edge was often only half the measured."}, "notes": ["Local fields would lower the index and the absorption most for light polarised perpendicular to its layers. In our tests on four layered semiconductors, that index less the one within the layers was 0.2 to 0.6 too high, so a large birefringence may be half the real one, and a small one many times too small or of the wrong sign. If p, d or f levels of Bi and I form a band edge, spin–orbit coupling mixes them, which can brighten a weak or forbidden transition, though not one that parity forbids, and can shrink the spread between polarisations.", "The onsets share the error of HSE06's gap. In our tests on 56 compounds of Tl, Pb or Bi, HSE06 without spin–orbit coupling missed the measured gap by 0.5 eV on average, and was usually too wide.", "Coordinates of k are in the reciprocal axes of the conventional cell.", "The remaining notes are on the crystal's structure and ground state.", "Without spin–orbit coupling, the gap in r²SCAN+rVV10 of a compound of Pb, Bi or Po can be far wider than the real one, as it is in PbTe and Bi₂Te₃.", "With spin–orbit coupling a gap in r²SCAN+rVV10 is usually too narrow, so it needn't be nearer the real one than the gap without."], "caution": "Some of these results are doubtful; see the notes after them.", "values": {"refractive_index_at_long_wavelengths": 2.46, "electronic_permittivity": 6.05, "refractive_index_at_589_nm": 2.83, "refractive_index_at_589_nm_by_polarisation": {"across c": 2.87, "along c": 2.73}, "birefringence_at_long_wavelengths": 0.044, "birefringence_at_589_nm": 0.135, "abbe_number": null, "onset_of_direct_absorption_at_1_per_μm_eV": 2.48, "onset_above_band_gap_eV": 0.17, "onset_of_direct_absorption_at_10_per_μm_eV": 2.7, "direct_absorption_at_589_nm_per_μm": 0, "efficiency_of_an_ideal_solar_cell_0.5_μm_thick_by_direct_absorption_percent": 12.0}, "structure": {"cell": {"a": 5.317, "c": 42.012}, "sites": [["Ba", "6c", 0, 0, 0.0998], ["Ca", "6c", 0, 0, 0.3057], ["Bi", "6c", 0, 0, 0.3833], ["I", "6c", 0, 0, 0.1975]], "relaxed_in": "r²SCAN+rVV10", "starting_structure": "a calculated one from the Alexandria database"}, "ground_state": {"method": "r²SCAN+rVV10", "program": "dft", "energy_above_hull_meV_per_atom": 34, "magnetic_order": "none"}, "notes_on_the_results": {"notes": ["Every transition is moved up by 0.30 eV, which makes the least direct gap 2.43 eV, as in HSE06. The band gap in HSE06 is 2.31 eV, and without phonons nothing is absorbed between the two.", "The transition across r²SCAN+rVV10's least direct gap, at the zone-boundary point k = (0, 0.5, 1), is forbidden or nearly so: its Kane energy 2|p|²/m is under 0.01 eV. The first transition at that point whose mean Kane energy is 1 eV or more lies 0.08 eV higher.", "Some polarisation reaches 1 per μm at 2.47 eV, and at 2.71 eV all of them do, a spread of 0.24 eV. By axis, it is first reached at 2.47 eV across c and 2.71 eV along c.", "Up to 9 eV, the mean ε₂, smoothed by 0.1 eV, has peaks of 11 at 3.6 eV, 7.6 at 4.3 eV and 6.4 at 5.3 eV.", "The mean index rises by 0.6079 from 656 to 486 nm, for an Abbe number of 3.0, which doesn't count, since the crystal absorbs at or near those wavelengths.", "Sunlight (AM1.5G) offers 8.8 mA/cm² above the band gap of 2.31 eV, of which a film 500 nm thick on a mirror, with no reflection at its front, absorbs 6.5 by direct transitions. With only the radiative loss of a perfect absorber with that gap, a film's efficiency would be 12.0%.", "Spin–orbit coupling, which is left out, narrows the least direct gap by 0.44 eV, and may move the onsets by as much. The absorption at 589 nm could then be much stronger. A solar cell's efficiency could be far from this one."]}, "run_times": {"this_property": ["HSE06 single point with band energies (8 atoms, 49 k-points, bands at 4 k-points): 15 s on 16 vCPUs (AMD EPYC).", "r²SCAN+rVV10 single point with independent-particle optics (8 atoms, 64 k-points, 129 bands, k·p interpolation between the k-points): 32 s on 4 vCPUs (AMD EPYC).", "r²SCAN+rVV10 single point with independent-particle optics (8 atoms, 64 k-points, 1 k-point for the optics, 39 empty bands): 23 s on 4 vCPUs (AMD EPYC).", "Together these used 7.7 vCPU-minutes."]}}